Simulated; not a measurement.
{"step": "CH2C(C)CH* → CH2CC* + CH*", "covered_by": "tmm*, 2 in the cell, or 1.9 a nm²", "abbreviations": {"tmm": "trimethylenemethane, C4H6"}, "face": "RuAl(100)", "about": "Part of a network of reactions for the thermal atomic layer deposition of RuAl on itself. The slab was cut from the crystal at rev-vdW-DF2's lattice (a = 2.993 Å), and is 8.8 Å thick, with its lowest 57% of atoms held and Al outermost. In rev-vdW-DF2 it had the lowest surface energy of 8 endings of 5 low-index faces that aren't polar, each in its smallest cell, at chemical potentials midway between those of the film's equilibria with its two neighbouring solids. In rev-vdW-DF2's tests of this slab with Cl, CO and an adatom, a finer k-mesh than the energies' moved an energy of adsorption by up to 0.02 eV (0.9%), a wider cell (where the site was the same) by 0.02 eV (0.9%), and more held layers by 0.02 eV (1.2%), where the percentages are of those energies' mean size.", "method": "Plane-wave PAW DFT in our DFT code. rev-vdW-DF2 made the structures and vibrations, from starts that learned potentials proposed, and r²SCAN+rVV10, optB88-vdW and RPBE are single points on those structures. optB88-vdW is close kin to rev-vdW-DF2, so their agreement shows little. RPBE has no dispersion, so it binds large fragments too weakly, to the slab and to each other. A star marks what is adsorbed. Energies are electronic, with no zero-point energy unless they say so. PET-MAD ran with D3 dispersion. The slab is Al48Ru36, with its lowest 48 atoms held, in a cell of 1.07 nm² by 25 Å, with a dipole correction. Its k-mesh is 2×2 shifted for structures and 3×3 for energies, which are extrapolated from a Gaussian smearing of 0.2 eV. Each energy had a search for lower electronic states. rev-vdW-DF2's also tested for a magnet, and the other methods have spin only where it found one. In a bond or a structure the slab's atoms are marked (s) and the layer's (l), and z is from the slab's highest atom under the layer alone. Atoms count as bonded within 1.22 times the sum of their covalent radii plus 0.1 Å, and hollows of different stacking aren't told apart. Wavenumbers are with the slab held still, so by the reduced mass the stretch of a bond to one of its atoms is too low, by up to about half where that atom is much the lighter. The layer is held still too, so the stretch of a heavy atom's bond to one of its light atoms can be several times too low. The layer's copies are spectators, and whatever the equation names is added to them. Every structure has that same count, which stay whole on the slab but are arranged anew, and its energy is taken against the layer alone, as its own search arranged it, which needn't be the lowest way. What is added can squeeze the spectators into the rest of a small cell, which can cost more than on a wide face at this coverage. Only a metal atom that is added, bare or in a complex, may bond to spectators, and not if one of its ligands is their like. Any other bond to one counts as another species, and so as another step. Whether such a layer would form, or last at a process's temperature, isn't tested here. Each reactant and product is at its lowest found, in a cell of its own with the whole layer.", "the_layer_alone_in_rev-vdW-DF2": {"copies_by_their_bonds": {"C to 1 Al (×3)": 2}}, "search": "The learned potential PET-MAD began 18 scans and 40 guesses with the bonds half made, tried tops in 112 further arrangements of the spectators, and refined the lowest. Another search began from a low pose of CH2C(C)CH* that DFT had relaxed, and DFT also tried pulling that apart. DFT tried only the lowest few paths, and a lower one may exist. Moves between sites, of the spectators too, are taken to be faster than the step.", "known_errors": ["Against 15 barriers of small molecules on Ru, Rh, Ir and NiAl, derived from measurements (three are those of functionals that match molecular beams, one of them RPBE), the mean absolute error was 0.41 eV (46% of the mean size) in rev-vdW-DF2, 0.50 (55%) in r²SCAN+rVV10, 0.35 (39%) in optB88-vdW and 0.16 (18%) in RPBE. On average rev-vdW-DF2 put the 7 from the gas 0.56 eV (77%) too low, the 5 splittings on the surface 0.29 eV (31%) too low and the 3 recombinations 0.28 eV (22%) too high. In rev-vdW-DF2, 29 differences between them of over 0.2 eV (0.87 on average) were 58% off, and 86% had the right sign. So rev-vdW-DF2 missed our pass mark (0.2 eV and 25%, with differences under 50% off and 85% right in sign). RPBE met it. Trends between faces are barely tested. No measured case had a halogen, a precursor or a large ligand, or was on Mo or a silicide.", "That check is of clean faces. Among spectators only two values were checked, water's binding among O on Ru and CO's barrier to burning among O on Rh (with 0.44 of a layer, against the measured 0.5), and the mean absolute error was 0.18 eV (20% of the mean size) in rev-vdW-DF2, 0.33 (37%) in r²SCAN+rVV10, 0.18 (21%) in optB88-vdW and 0.27 (30%) in RPBE. These are too few for a pass.", "A lower arrangement may exist. A fragment that is no step's reactant has seldom had such a start.", "Of 161 random states and tops on covered faces, a search twice as long from another seed found one lower by over 0.1 eV for 29 (18%), by 1.12 eV at most, and only a higher one for 25. It found one for 1 of the 2 that had none.", "In 14 random cases with no spin in the narrower cells, VASP's r²SCAN+rVV10 gave the saddles' heights over their two ends within 0.008 eV of this program's on average (1.0% of their mean size), and 0.04 eV at worst."], "outcome": "The top is a saddle that was converged on DFT's forces, with a negative curvature along its mode. DFT relaxations from its two sides gave the structures before and after it. Those could stop at 0.05 eV/Å, so either may be a shelf and no true minimum.", "top_above_the_reactants_eV": {"covered": {"rev-vdW-DF2": 1.39, "r²SCAN+rVV10": 1.24, "optB88-vdW": 1.48, "RPBE": 1.64, "range": "0.40 eV, 28% of their mean size (0.24 eV without RPBE)"}, "clean": {"rev-vdW-DF2": 1.28, "r²SCAN+rVV10": 1.2, "optB88-vdW": 1.32, "RPBE": 1.27}}, "top_above_the_products_eV": {"covered": {"rev-vdW-DF2": 1.08, "r²SCAN+rVV10": 1.08, "optB88-vdW": 1.25, "RPBE": 1.36, "range": "0.28 eV, 23% of their mean size (0.17 eV without RPBE)"}, "clean": {"rev-vdW-DF2": 1.07, "r²SCAN+rVV10": 0.98, "optB88-vdW": 1.14, "RPBE": 1.17}}, "reaction_energy_eV": {"covered": {"rev-vdW-DF2": 0.32, "r²SCAN+rVV10": 0.16, "optB88-vdW": 0.23, "RPBE": 0.28, "range": "0.16 eV, 65% of their mean size (0.16 eV without RPBE)", "signs": "agree"}, "clean": {"rev-vdW-DF2": 0.21, "r²SCAN+rVV10": 0.22, "optB88-vdW": 0.18, "RPBE": 0.1}}, "rise_of_the_top_from_the_clean_face_eV": {"rev-vdW-DF2": 0.03, "r²SCAN+rVV10": -0.1, "optB88-vdW": 0.06, "RPBE": 0.5, "range": "0.60 eV, 348% of their mean size (0.16 eV without RPBE)", "signs": "differ"}, "rates": {"about": "By transition-state theory, at kT/h over the highest in free energy of the top and the two sides, with no tunnelling, diffusion or count of equivalent paths. Where two fragments meet, a constant is per site, and is to be multiplied by both coverages. The adsorbate's atoms vibrate harmonically on a rigid slab, with imaginary modes and those under 50 cm⁻¹ raised to that, which understates the entropy of what is loosely bound. They leave out the layer's own vibrations and the entropy of its arrangements.", "°C": [200, 300, 400], "forward": {"rev-vdW-DF2_zero_point_change_to_the_top_eV": -0.1, "rev-vdW-DF2_prefactor_over_the_top_at_300_°C_per_s": "1.2e+13", "log10_rate_constant_per_s": {"rev-vdW-DF2": [-0.8, 1.7, 3.5], "r²SCAN+rVV10": [0.9, 3.1, 4.7], "optB88-vdW": [-1.7, 0.9, 2.8], "RPBE": [-3.3, -0.4, 1.7], "range": [4.2, 3.5, 3.0], "range_without_RPBE": [2.6, 2.2, 1.9]}}, "backward": {"rev-vdW-DF2_zero_point_change_to_the_top_eV": -0.01, "rev-vdW-DF2_prefactor_over_the_top_at_300_°C_per_s": "1.1e+12", "log10_rate_constant_per_s": {"rev-vdW-DF2": [0.8, 2.7, 4.1], "r²SCAN+rVV10": [0.8, 2.7, 4.1], "optB88-vdW": [-1.1, 1.2, 2.8], "RPBE": [-2.3, 0.2, 2.0], "range": [3.1, 2.5, 2.1], "range_without_RPBE": [1.9, 1.5, 1.3]}}}, "in_rev-vdW-DF2": {"apart": {"CH2C(C)CH*": "C to 2 Al and 2 Ru; C to 1 Al (×2); C to 2 Al", "CH*": "C to 2 Al and 2 Ru", "CH2CC*": "C to 2 Al; C to 1 Al"}, "along_the_path": {"before": {"eV_against_the_top_on_the_structures_mesh": -0.87, "parting_C2–C3_Å": 1.54, "bonded": "C to 2 Al and 2 Ru; C to 2 Al and 1 Ru (×2); C to 1 Al"}, "top": {"eV_against_the_top_on_the_structures_mesh": 0.0, "parting_C2–C3_Å": 2.34, "bonded": "C to 2 Al and 2 Ru; C to 3 Al and 1 Ru; C to 2 Al and 1 Ru; C to 1 Al"}, "after": {"eV_against_the_top_on_the_structures_mesh": -0.21, "parting_C2–C3_Å": 3.0, "bonded": "C to 2 Al and 2 Ru; C to 4 Al and 1 Ru; C to 3 Al and 1 Ru; C to 1 Al"}}, "at_the_top": {"bonds_to_the_slab_Å": {"C1–Al(s)": [1.9, 1.99], "C1–Ru(s)": [2.2, 2.23], "C2–Ru(s)": [2.25], "C2–Al(s)": [2.35, 2.41, 2.47], "C3–Al(s)": [1.98, 1.99], "C3–Ru(s)": [2.28], "C5–Al(s)": [2.1]}, "own_bonds_Å": {"C1–C2": 1.38, "C3–H4": 1.1, "C2–C5": 1.47, "C5–H6": 1.1, "C5–H7": 1.1}, "bader_charge_e": -3.7, "bader_charges_e": {"C1": -1.32, "C2": -0.38, "C3": -1.5, "H4": 0.02, "C5": -0.51, "H6": -0.0, "H7": 0.01}, "work_function_eV": {"the_layer_alone": 3.76, "with_it": 3.87}, "wavenumbers_cm-1": "211i 188 262 309 324 398 446 470 507 582 643 713 731 869 931 1032 1355 1393 2949 2981 3001", "to_the_nearest_spectators_Å": ["H6–H(l) 2.25", "H4–H(l) 2.27"], "structure_Å": "C1 0.00 0.00 0.25; C2 -0.93 0.90 0.73; C3 0.19 2.95 0.79; H4 0.39 3.42 1.76; C5 -2.08 0.72 1.64; H6 -2.48 1.66 2.06; H7 -1.91 0.00 2.45; Ru(s) -1.07 0.84 -1.51; Ru(s) 1.32 -0.75 -1.34; Al(s) -0.87 -1.64 -0.16; Al(s) 1.31 1.48 0.06; Al(s) -1.55 2.98 -0.17; Al(s) -3.20 0.38 -0.10; Ru(s) 0.61 3.38 -1.41; H(l) -4.70 1.82 2.39; H(l) -0.37 5.40 2.57"}}, "run_times": ["a search for a fragment's layers with the learned potential PET-MAD (144 atoms): 2,945 s on 16 vCPUs (AMD EPYC).", "anneals by molecular dynamics, and relaxations with a learned potential, and not DFT (104 atoms): 141 s on one shared H100.", "relaxations with a learned potential, and not DFT (104 atoms): 1 s on one shared H100.", "rev-vdW-DF2 relaxation of a slab in our DFT code, 5 runs (104 atoms): 65 to 115 s each on 16 vCPUs (AMD EPYC).", "rev-vdW-DF2 single point on a slab in our DFT code, with a search for lower electronic states, 4 runs (104 to 111 atoms): 25 to 391 s each on 16 vCPUs (AMD EPYC).", "a search for a fragment's poses with the learned potential PET-MAD (91 atoms): 434 s on 16 vCPUs (AMD EPYC).", "a search for a step's saddles with the learned potential PET-MAD, 3 runs (91 to 111 atoms): 465 to 1,676 s each on 16 vCPUs (AMD EPYC, Intel Xeon).", "a search for a fragment's poses among spectators with the learned potential PET-MAD (111 atoms): 236 s on 16 vCPUs (AMD EPYC).", "rev-vdW-DF2 search for a saddle and its ends in our DFT code, with the learned potential PET-MAD choosing the steps, 3 runs (111 atoms): 682 to 1,248 s each on 16 vCPUs (AMD EPYC).", "r²SCAN+rVV10 single point on a slab in our DFT code, with a search for lower electronic states, 2 runs (104 to 111 atoms): 261 to 363 s each on 16 vCPUs (Intel Xeon).", "optB88-vdW single point on a slab in our DFT code, with a search for lower electronic states, 2 runs (104 to 111 atoms): 67 to 69 s each on 16 vCPUs (Intel Xeon).", "RPBE single point on a slab in our DFT code, with a search for lower electronic states, 2 runs (104 to 111 atoms): 77 s each on 16 vCPUs (Intel Xeon).", "rev-vdW-DF2 force constants of an adsorbate by finite differences in our DFT code, 2 runs (111 atoms): 201 to 300 s each on 16 vCPUs (AMD EPYC)."]}